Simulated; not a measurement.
{"formula": "Cu2HgGeSeS3", "space_group": "Cm", "property": "refractive index and optical absorption", "method": {"name": "r²SCAN by independent particles, moved to HSE06's gap, without excitons, local fields, phonons or spin–orbit coupling", "program": "dft", "known_error": "In our tests on 54 crystals with direct gaps over 1.2 eV, it missed the refractive index measured below the gap by 3% on average, while Abbe numbers were about a quarter too high, and absorption near the edge was often only half the measured."}, "notes": ["The onsets share the error of HSE06's gap. In our tests on 80 compounds of Cu or Ag, HSE06 missed the measured gap by 0.35 eV on average, and was usually too narrow.", "The remaining notes are on the crystal's structure and ground state.", "The ground state's two gaps alone don't show whether spin–orbit coupling has inverted the bands.", "r²SCAN puts Cu's and Ag's filled d levels too high, so such a compound's gap is typically 0.6 to 1.1 eV too narrow, and can close."], "caution": "Some of these results are doubtful; see the notes after them.", "structure": {"cell": {"a": 7.894, "b": 7.878, "c": 6.595, "beta": 126.22}, "sites": [["Cu", "4b", 0, 0.2351, 0], ["Hg", "2a", 0.4913, 0, 0.4837], ["Ge", "2a", 0.9817, 0, 0.4805], ["Se", "2a", 0.355, 0, 0.7648], ["S", "2a", 0.894, 0, 0.7505], ["S", "4b", 0.3546, 0.2751, 0.2156]], "relaxed_in": "r²SCAN", "starting_structure": "a calculated one from the Open Quantum Materials Database"}, "values": {"refractive_index_at_long_wavelengths": 3.06, "electronic_permittivity": 9.34, "refractive_index_at_589_nm": 3.3, "refractive_index_at_589_nm_by_polarisation": {"along b": 3.22, "at 3° from a": 3.28, "nearly perpendicular to the ab plane": 3.38}, "birefringence_at_long_wavelengths": 0.124, "birefringence_at_589_nm": 0.153, "abbe_number": null, "onset_of_direct_absorption_at_1_per_μm_eV": 0.96, "onset_above_band_gap_eV": 0.01, "onset_of_direct_absorption_at_10_per_μm_eV": 1.98, "direct_absorption_at_589_nm_per_μm": 12, "efficiency_of_an_ideal_solar_cell_0.5_μm_thick_by_direct_absorption_percent": 30.3}, "ground_state": {"method": "r²SCAN", "program": "dft", "energy_above_hull_meV_per_atom": 24, "magnetic_order": "none"}, "notes_on_the_results": {"notes": ["Every transition is moved up by 0.70 eV, which makes the least direct gap 0.94 eV, as in HSE06. That is also its band gap.", "The transition across r²SCAN's least direct gap, at Γ, is allowed: its Kane energy 2|p|²/m is 2.4 eV, as a mean over polarisations. That is summed over the 2 transitions within about 0.03 eV of the lowest. Another strong transition lies only 0.03 eV higher, and isn't counted.", "The polarisations' onsets lie close together: their spread, from where one reaches 1 per μm to where all do, is 0.04 eV.", "Up to 8 eV, the mean ε₂, smoothed, has peaks of 6.7 at 2.6 eV and 9.7 at 4.9 eV.", "Light of 589 nm lies above the direct gap, so the index there is the real part of a complex one, which we haven't tested and which can change fast with the wavelength. The mean index doesn't rise from 656 nm to 486, where it is 3.24 and 3.24, so it has no Abbe number.", "Sunlight (AM1.5G) offers 51.2 mA/cm² above the band gap of 0.94 eV, of which a film 500 nm thick on a mirror, with no reflection at its front, absorbs 50.2. With only the radiative loss of a perfect absorber with that gap, a film's efficiency would be 30.3%. That is as uncertain as the absorption near the edge.", "The shift exceeds the gap that it corrects, so the strength of the absorption near the edge is uncertain."]}, "run_times": {"this_property": ["HSE06 single point with band energies, 2 runs (8 atoms, 100 k-points): 50 s (bands at 3 k-points) and 55 s (bands at 5 k-points) on 16 vCPUs (AMD EPYC).", "HSE06 single point (8 atoms, 100 k-points): 2.1 min on 16 vCPUs (Intel Xeon).", "r²SCAN single point with independent-particle optics, 2 runs (8 atoms, 200 k-points): 19 s (1 k-point for the optics, 11 empty bands) and 7.0 min (33 empty bands) on 4 vCPUs (AMD EPYC).", "Together these used 90 vCPU-minutes."]}}